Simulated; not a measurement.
{"material": "Im-3m Ta(100) on Cmcm ZrSi₂(010)", "family": "joints between two conductors", "design": {"substrate": "ZrSi2", "film": "Ta", "fit": 1}, "method": "One abrupt interface between two stoichiometric slabs in vacuum, at 0 K, with the film strained to the substrate. Indices are on the axes of each space group's standard setting. Each crystal was relaxed beforehand in r²SCAN+rVV10 in VASP. The learned potential PET-MAD ranked its faces and endings, and with D3 chose the arrangement, and but for magnetic metals and some other magnets set the film's thinning and inner displacements and each slab's far face, which DFT holds as they are. r²SCAN+rVV10 in our DFT code (PAW, 480 eV, dipole correction) relaxed up to 6 Å on each side of the interface, and the same atoms of each slab alone, for up to three pairs of endings. The values are those of the pair with the highest work of separation less the cost of its two cuts, which is the potential's less what the bare slabs gain in DFT.", "check_against_measurements": {"summary": "The works were compared with published values for 30 pairs. The 6 pairs of solid elements, whose values rest on estimated surface energies, were 0.27 J/m² off (root mean square), but the 24 of a metal on a carbide, nitride or boride, mostly measured as liquid drops and then raised by 28% (the median by which the solid metals' calculated surface energies exceed their liquids' measured surface tensions), were 1.3 J/m² too high on average, and their differences hardly beat predicting none (1.15 against 1.26 J/m²). The work functions of 41 faces, nearly all of elements, were 0.31 eV off, and 0.11 eV too low on average. Works between other compounds, and the distance, are unchecked. About a fifth of the library was added after this comparison: most of its magnets, ordered alloys and semimetals, every crystal of over 24 atoms, and those with Pr, Nd or a noble gas.", "properties": {"work of separation": {"bar": "missed, with an error in a change of 1.18 J/m², against a bar of 0.45 and 1.44 for predicting no change", "least_change_taken_as_resolved": "1.45 J/m²"}, "contact potential": {"bar": "missed, with an error in a change of 0.41 eV, against a bar of 0.30 and 0.82 for predicting no change", "least_change_taken_as_resolved": "0.45 eV"}}}, "warnings": ["Nothing tests how far the two crystals would react in time, or whether this interface could be grown. Other faces, endings or oxygen contents can give very different values."], "substrate": {"formula": "ZrSi2", "space_group": "Cmcm", "lattice_lengths_A": [3.682, 14.811, 3.664], "face": "(010)", "cells_in_the_ending": 1, "outer_planes_before_relaxing": "Si₂, Zr at 2.1 Å, Si at 2.9 Å", "on_the_relaxed_bare_face": "each element's outermost atom lies at a depth of 0.0 Å for Si and 2.3 Å for Zr", "bare_work_function_eV": 5.43}, "film": {"formula": "Ta", "space_group": "Im-3m", "lattice_lengths_A": [3.294, 3.294, 3.294], "face": "(100)", "cells_in_the_ending": 1, "outer_planes_before_relaxing": "Ta, Ta at 1.6 Å", "note": "The lattice lengths are the unstrained crystal's, and the bare levels the strained film's.", "bare_work_function_eV": 3.94}, "fit": "5 cells of Ta(100) on 4 of ZrSi₂(010), with [012] along [001], in 54.0 Å² and 83 atoms; the film is strained by +0.0% and −0.5% in the plane and +0.5% along its normal", "values": {"work_of_separation_J_per_m2": 4.56, "shortest_distance_across_A": 2.47, "contact_potential_eV": -1.49}, "standard_errors": {}, "definitions": {"work_of_separation_J_per_m2": "The energy to part the interface into two relaxed slabs, with the film still strained.", "shortest_distance_across_A": "The shortest distance between an atom of the substrate and one of the film.", "contact_potential_eV": "The film's work function less the substrate's, on the bare faces that join."}, "search": ["the learned potential PET-MAD, with D3's dispersion, relaxed 30 placings of 3 pairs of endings, and has a work of separation of 4.81 J/m² for this one", "ZrSi₂ ends, before relaxing and in one cell of its face, in Si₂, Zr at 2.1 Å, Si at 2.9 Å"], "other_endings": ["in the same DFT with ZrSi₂ ending in Si, Zr at 0.8 Å, Si₂ at 2.9 Å, which ranks 0.16 J/m² behind: contact potential −0.35 eV and work of separation 4.28 J/m², with a bare work function of 4.29 eV for ZrSi₂ and Ta–Si nearest across (its joined cell's furthest atom, of Si, moved 2.07 Å; less sure, for a rearranged joined cell and the start of a reaction or of mixing)", "in the same DFT with ZrSi₂ ending in Zr, Si at 0.8 Å, Si at 2.3 Å, which ranks 0.91 J/m² behind: contact potential −0.28 eV and work of separation 3.67 J/m², with a bare work function of 4.22 eV for ZrSi₂ and Ta–Si nearest across (its joined cell's furthest atom, of Si, moved 1.89 Å; less sure, for a rearranged joined cell and a rearranged bare slab)"], "bonding": "shortest distance across 2.47 Å (Ta–Si, the film's atom first); contacts within 1.17 times their covalent radii and 0.7 Å of both atoms' shortest: Ta–Si 51.9 per nm² at 2.47–2.88 Å", "structure": {"cell_A": [[7.327, 0.0, 0.0], [0.0, 7.364, 0.0], [0.0, 0.0, 38.4]], "symbols": "Zr Si Si Zr Si Si Zr Si Si Zr Si Si Zr Si Si Zr Si Si Zr Si Si Zr Si Si Zr Si Si Zr Si Si Zr Si Si Zr Si Si Zr Si Si Zr Si Si Zr Si Si Zr Si Si Ta Ta Ta Ta Ta Ta Ta Ta Ta Ta Ta Ta Ta Ta Ta Ta Ta Ta Ta Ta Ta Ta Ta Ta Ta Ta Ta Ta Ta Ta Ta Ta Ta Ta Ta", "substrate_atoms": 48, "positions_from_the_learned_potential_A": [[2.74, 7.36, 7.32], [0.91, 1.84, 7.65], [2.75, 1.84, 9.34], [0.91, 7.36, 10.25], [0.92, 1.84, 12.36], [2.75, 0.0, 12.36], [2.75, 1.84, 14.5], [0.92, 0.0, 15.29], [2.69, 3.74, 16.85], [0.92, 1.84, 17.85], [0.44, 3.51, 20.2], [3.19, 1.06, 19.24], [2.74, 3.68, 7.32], [0.91, 5.52, 7.65], [2.75, 5.52, 9.34], [0.91, 3.68, 10.25], [0.92, 5.52, 12.36], [2.75, 3.68, 12.36], [2.75, 5.52, 14.5], [0.92, 3.68, 15.29], [2.71, 7.28, 16.85], [0.92, 5.52, 17.94], [1.4, 0.17, 20.2], [2.93, 5.05, 20.21], [6.41, 7.36, 7.32], [4.58, 1.84, 7.65], [6.41, 1.84, 9.34], [4.58, 7.36, 10.25], [4.58, 1.84, 12.36], [6.41, 0.0, 12.36], [6.41, 1.84, 14.5], [4.58, 0.0, 15.29], [6.45, 3.76, 16.86], [4.58, 1.84, 17.19], [3.79, 3.26, 19.22], [5.98, 2.63, 19.24], [6.41, 3.68, 7.32], [4.58, 5.52, 7.65], [6.41, 5.52, 9.34], [4.58, 3.68, 10.25], [4.58, 5.52, 12.36], [6.41, 3.68, 12.36], [6.41, 5.52, 14.5], [4.58, 3.68, 15.29], [6.47, 7.3, 16.85], [4.59, 5.52, 17.85], [5.39, 0.42, 19.22], [6.24, 6.01, 20.21], [6.78, 1.11, 31.08], [6.05, 6.26, 29.64], [6.79, 1.11, 27.97], [6.06, 6.26, 26.28], [6.79, 1.11, 24.65], [6.03, 6.28, 23.01], [6.74, 1.15, 21.28], [0.92, 5.53, 31.08], [0.19, 3.32, 29.64], [0.93, 5.53, 27.97], [0.19, 3.32, 26.28], [0.93, 5.53, 24.65], [0.18, 3.29, 23.01], [0.92, 5.53, 21.52], [3.85, 7.0, 31.08], [3.12, 4.79, 29.64], [3.86, 7.0, 27.97], [3.12, 4.79, 26.28], [3.86, 7.0, 24.65], [3.15, 4.78, 23.01], [3.9, 7.04, 21.28], [5.32, 4.05, 31.08], [4.59, 1.84, 29.64], [5.32, 4.05, 27.97], [4.59, 1.84, 26.28], [5.32, 4.06, 24.65], [4.59, 1.84, 23.0], [5.27, 4.01, 21.28], [2.39, 2.58, 31.08], [1.66, 0.37, 29.64], [2.39, 2.58, 27.97], [1.66, 0.37, 26.28], [2.39, 2.58, 24.65], [1.67, 0.4, 23.01], [2.43, 2.53, 21.28]], "relaxed_positions_A": [[2.74, 7.36, 7.32], [0.91, 1.84, 7.65], [2.75, 1.84, 9.34], [0.91, 7.36, 10.25], [0.92, 1.84, 12.36], [2.75, 0.0, 12.36], [2.75, 1.84, 14.5], [0.92, 0.0, 15.29], [2.69, 3.73, 16.87], [0.92, 1.84, 17.86], [0.43, 3.54, 20.22], [3.19, 0.99, 19.23], [2.74, 3.68, 7.32], [0.91, 5.52, 7.65], [2.75, 5.52, 9.34], [0.91, 3.68, 10.25], [0.92, 5.52, 12.36], [2.75, 3.68, 12.36], [2.75, 5.52, 14.5], [0.92, 3.68, 15.29], [2.72, 7.28, 16.85], [0.92, 5.52, 17.91], [1.4, 0.14, 20.22], [2.89, 5.03, 20.21], [6.41, 7.36, 7.32], [4.58, 1.84, 7.65], [6.41, 1.84, 9.34], [4.58, 7.36, 10.25], [4.58, 1.84, 12.36], [6.41, 0.0, 12.36], [6.41, 1.84, 14.5], [4.58, 0.0, 15.29], [6.44, 3.76, 16.85], [4.58, 1.84, 17.21], [3.74, 3.23, 19.24], [5.97, 2.69, 19.23], [6.41, 3.68, 7.32], [4.58, 5.52, 7.65], [6.41, 5.52, 9.34], [4.58, 3.68, 10.25], [4.58, 5.52, 12.36], [6.41, 3.68, 12.36], [6.41, 5.52, 14.5], [4.58, 3.68, 15.29], [6.47, 7.32, 16.86], [4.58, 5.52, 17.86], [5.43, 0.46, 19.24], [6.28, 6.02, 20.21], [6.77, 1.1, 31.16], [6.04, 6.26, 29.71], [6.78, 1.1, 28.04], [6.05, 6.26, 26.35], [6.77, 1.1, 24.71], [6.02, 6.29, 23.07], [6.75, 1.19, 21.3], [0.91, 5.52, 31.16], [0.18, 3.31, 29.71], [0.92, 5.52, 28.04], [0.18, 3.31, 26.35], [0.92, 5.52, 24.72], [0.16, 3.29, 23.07], [0.92, 5.52, 21.61], [3.84, 7.0, 31.16], [3.11, 4.79, 29.71], [3.85, 6.99, 28.04], [3.12, 4.79, 26.35], [3.85, 7.0, 24.71], [3.15, 4.76, 23.07], [3.93, 7.02, 21.3], [5.31, 4.05, 31.16], [4.58, 1.84, 29.71], [5.31, 4.05, 28.04], [4.58, 1.84, 26.35], [5.31, 4.05, 24.71], [4.58, 1.84, 23.05], [5.23, 4.03, 21.3], [2.38, 2.58, 31.16], [1.65, 0.37, 29.71], [2.38, 2.58, 28.04], [1.65, 0.37, 26.35], [2.39, 2.58, 24.71], [1.68, 0.4, 23.07], [2.41, 2.49, 21.3]], "largest_force_eV_per_A": 0.061}, "run_times": ["structure search with the learned potential PET-MAD and D3 (83 atoms): 117 s on 16 vCPUs (Intel Xeon).", "r²SCAN+rVV10 relaxation of a slab in our DFT code, 7 runs (35 to 83 atoms): 21 to 118 s each on 16 vCPUs (AMD EPYC, Intel Xeon).", "r²SCAN+rVV10 single point of a slab in our DFT code, 7 runs (35 to 83 atoms): 10 to 116 s each on 16 vCPUs (AMD EPYC)."]}